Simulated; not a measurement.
{"series": "Wet etching by peracetic acid, as an oxidant, with 3 further water molecules: Si(SiH₃)–SiH₃, with OH or F on the centre", "what_changes": "the number of F groups on the centre", "about": "These values are gathered from the members' own records, and the series may have further members that aren't given here. A pair of members is compared in the methods that have both. The methods disagree on it if two put it in opposite orders, each by more than any stated margin, and it's otherwise too close to tell if one is within that margin. Signs are counted likewise. A percentage is null where the mean size is within the margin. Agreement between methods doesn't show that they're right.", "quantities": [{"quantity": "the free-energy barrier at 25 °C, in kJ/mol, as the largest rise from the separate reactants, their complex or an intermediate", "methods_and_checks": ["Each cluster is a free molecule, whose name gives the bond that breaks after a dash, or as atoms 1 and 2 of its SMILES, and one step's rate isn't a film's etch rate. The functionals' values are def2-TZVPD single points by PySCF 2.15.1, in SMD water unless another continuum is named, on B3LYP-D4's structures, which a learned potential proposed, and with B3LYP-D4's vibrations. Any CCSD(T) is Psi4 1.11's DLPNO, with MP2's correction to the basis limit and ωB97M-V's solvation. The separate reactants are the cluster alone, and the etchant with its waters, each at 1 mol/L but for water, which is pure. Every method's barrier is along the path whose top is the lowest found by ωB97M-V, though it may start from a minimum beside that path, and every method's highest free energy is on that same path, which needn't be the lowest by the other methods. These calculations missed their check against measurements. ωB97M-V's barriers are 13 kJ/mol (17%) off on average for molecules in water, and order 49 of 53 clearly different pairs rightly, but its differences are about as far off as the measured ones are large. Against films' etch rates it's 27 kJ/mol (30%) off for Si, Ge and their compounds, and 44 (54%) too low for metals' oxides. It orders only 24 of 35 clear pairs of films rightly, and wrongly makes nitride faster than silica in dilute HF, and Ge slower than Si in H₂O₂.", "In our oxidations by peroxides, ωB97M-V is on average 14 kJ/mol (about 12% of the barrier) above CCSD(T) at 100 highest saddles whose O–O is over 1.7 Å, by up to 49, but on average level with it at 292 shorter ones. So a barrier with a long O–O is probably too high, and its choice between two mechanisms with unlike O–O lengths is unreliable.", "The products' complex is the lowest oxidised form that was found, which may lie further steps beyond the last saddle."], "members": [{"member": "Si(SiH₃)(OH)₂–SiH₃", "note": "Oxidation in several steps.", "ωB97M-V": 76.2, "PBE0-D3(BJ)": 70.4, "r²SCAN-D4": 56.8, "LC-ωPBE-D3(BJ)": 94.9, "CCSD(T)": 80.5, "ωB97M-V in C-PCM": 86.0}, {"member": "Si(SiH₃)(OH)F–SiH₃", "note": "Oxidation in several steps.", "ωB97M-V": 61.5, "PBE0-D3(BJ)": 50.6, "r²SCAN-D4": 33.7, "LC-ωPBE-D3(BJ)": 77.3, "ωB97M-V in C-PCM": 74.8}, {"member": "Si(SiH₃)F₂–SiH₃", "note": "Oxidation in several steps.", "ωB97M-V": 58.2, "PBE0-D3(BJ)": 45.7, "r²SCAN-D4": 28.0, "LC-ωPBE-D3(BJ)": 74.0, "CCSD(T)": 60.0, "ωB97M-V in C-PCM": 72.2}], "agreement": {"margin": 4.0, "all methods": {"on_each_member's_sign": {"agree": 3, "disagree": 0}, "on_each_pair's_order": {"agree": 2, "disagree": 0, "too_close_to_tell": 1}}, "PBE0-D3(BJ) against ωB97M-V": {"on_each_member's_sign": {"agree": 3, "disagree": 0}, "on_each_pair's_order": {"agree": 2, "disagree": 0, "too_close_to_tell": 1}, "mean_difference": -9.73, "mean_absolute_difference_as_percent_of_the_mean_size": 14.9, "mean_absolute_difference_in_changes_between_members_as_percent_of_their_mean_size": 37.2}, "r²SCAN-D4 against ωB97M-V": {"on_each_member's_sign": {"agree": 3, "disagree": 0}, "on_each_pair's_order": {"agree": 2, "disagree": 0, "too_close_to_tell": 1}, "mean_difference": -25.8, "mean_absolute_difference_as_percent_of_the_mean_size": 39.5, "mean_absolute_difference_in_changes_between_members_as_percent_of_their_mean_size": 60.0}, "LC-ωPBE-D3(BJ) against ωB97M-V": {"on_each_member's_sign": {"agree": 3, "disagree": 0}, "on_each_pair's_order": {"agree": 2, "disagree": 0, "too_close_to_tell": 1}, "mean_difference": 16.8, "mean_absolute_difference_as_percent_of_the_mean_size": 25.7, "mean_absolute_difference_in_changes_between_members_as_percent_of_their_mean_size": 16.1}, "ωB97M-V in C-PCM against ωB97M-V": {"on_each_member's_sign": {"agree": 3, "disagree": 0}, "on_each_pair's_order": {"agree": 2, "disagree": 0, "too_close_to_tell": 1}, "mean_difference": 12.4, "mean_absolute_difference_as_percent_of_the_mean_size": 18.9, "mean_absolute_difference_in_changes_between_members_as_percent_of_their_mean_size": 23.3}, "CCSD(T) against ωB97M-V": {"on_each_member's_sign": {"agree": 2, "disagree": 0}, "on_each_pair's_order": {"agree": 1, "disagree": 0}, "mean_difference": 3.05, "mean_absolute_difference_as_percent_of_the_mean_size": 4.5, "mean_absolute_difference_in_changes_between_members_as_percent_of_their_mean_size": 13.9}}}, {"quantity": "the path's highest free energy above the separate reactants at 25 °C, in kJ/mol", "methods_and_checks": ["Each cluster is a free molecule, whose name gives the bond that breaks after a dash, or as atoms 1 and 2 of its SMILES, and one step's rate isn't a film's etch rate. The functionals' values are def2-TZVPD single points by PySCF 2.15.1, in SMD water unless another continuum is named, on B3LYP-D4's structures, which a learned potential proposed, and with B3LYP-D4's vibrations. Any CCSD(T) is Psi4 1.11's DLPNO, with MP2's correction to the basis limit and ωB97M-V's solvation. The separate reactants are the cluster alone, and the etchant with its waters, each at 1 mol/L but for water, which is pure. Every method's barrier is along the path whose top is the lowest found by ωB97M-V, though it may start from a minimum beside that path, and every method's highest free energy is on that same path, which needn't be the lowest by the other methods. These calculations missed their check against measurements. ωB97M-V's barriers are 13 kJ/mol (17%) off on average for molecules in water, and order 49 of 53 clearly different pairs rightly, but its differences are about as far off as the measured ones are large. Against films' etch rates it's 27 kJ/mol (30%) off for Si, Ge and their compounds, and 44 (54%) too low for metals' oxides. It orders only 24 of 35 clear pairs of films rightly, and wrongly makes nitride faster than silica in dilute HF, and Ge slower than Si in H₂O₂.", "In our oxidations by peroxides, ωB97M-V is on average 14 kJ/mol (about 12% of the barrier) above CCSD(T) at 100 highest saddles whose O–O is over 1.7 Å, by up to 49, but on average level with it at 292 shorter ones. So a barrier with a long O–O is probably too high, and its choice between two mechanisms with unlike O–O lengths is unreliable.", "The products' complex is the lowest oxidised form that was found, which may lie further steps beyond the last saddle."], "members": [{"member": "Si(SiH₃)(OH)₂–SiH₃", "ωB97M-V": 76.2, "PBE0-D3(BJ)": 70.4, "r²SCAN-D4": 56.8, "LC-ωPBE-D3(BJ)": 94.9, "CCSD(T)": 80.5, "ωB97M-V in C-PCM": 86.0}, {"member": "Si(SiH₃)(OH)F–SiH₃", "ωB97M-V": 61.5, "PBE0-D3(BJ)": 50.6, "r²SCAN-D4": 33.7, "LC-ωPBE-D3(BJ)": 77.3, "ωB97M-V in C-PCM": 74.8}, {"member": "Si(SiH₃)F₂–SiH₃", "ωB97M-V": 58.2, "PBE0-D3(BJ)": 45.7, "r²SCAN-D4": 28.0, "LC-ωPBE-D3(BJ)": 74.0, "CCSD(T)": 60.0, "ωB97M-V in C-PCM": 72.2}], "agreement": {"margin": 4.0, "all methods": {"on_each_member's_sign": {"agree": 3, "disagree": 0}, "on_each_pair's_order": {"agree": 2, "disagree": 0, "too_close_to_tell": 1}}, "PBE0-D3(BJ) against ωB97M-V": {"on_each_member's_sign": {"agree": 3, "disagree": 0}, "on_each_pair's_order": {"agree": 2, "disagree": 0, "too_close_to_tell": 1}, "mean_difference": -9.73, "mean_absolute_difference_as_percent_of_the_mean_size": 14.9, "mean_absolute_difference_in_changes_between_members_as_percent_of_their_mean_size": 37.2}, "r²SCAN-D4 against ωB97M-V": {"on_each_member's_sign": {"agree": 3, "disagree": 0}, "on_each_pair's_order": {"agree": 2, "disagree": 0, "too_close_to_tell": 1}, "mean_difference": -25.8, "mean_absolute_difference_as_percent_of_the_mean_size": 39.5, "mean_absolute_difference_in_changes_between_members_as_percent_of_their_mean_size": 60.0}, "LC-ωPBE-D3(BJ) against ωB97M-V": {"on_each_member's_sign": {"agree": 3, "disagree": 0}, "on_each_pair's_order": {"agree": 2, "disagree": 0, "too_close_to_tell": 1}, "mean_difference": 16.8, "mean_absolute_difference_as_percent_of_the_mean_size": 25.7, "mean_absolute_difference_in_changes_between_members_as_percent_of_their_mean_size": 16.1}, "ωB97M-V in C-PCM against ωB97M-V": {"on_each_member's_sign": {"agree": 3, "disagree": 0}, "on_each_pair's_order": {"agree": 2, "disagree": 0, "too_close_to_tell": 1}, "mean_difference": 12.4, "mean_absolute_difference_as_percent_of_the_mean_size": 18.9, "mean_absolute_difference_in_changes_between_members_as_percent_of_their_mean_size": 23.3}, "CCSD(T) against ωB97M-V": {"on_each_member's_sign": {"agree": 2, "disagree": 0}, "on_each_pair's_order": {"agree": 1, "disagree": 0}, "mean_difference": 3.05, "mean_absolute_difference_as_percent_of_the_mean_size": 4.5, "mean_absolute_difference_in_changes_between_members_as_percent_of_their_mean_size": 13.9}}}, {"quantity": "the free energy of the whole reaction with the neutral reagent, between separate molecules with no explicit water at 25 °C, in kJ/mol", "methods_and_checks": ["Each cluster is a free molecule, whose name gives the bond that breaks after a dash, or as atoms 1 and 2 of its SMILES, and one step's rate isn't a film's etch rate. The functionals' values are def2-TZVPD single points by PySCF 2.15.1, in SMD water unless another continuum is named, on B3LYP-D4's structures, which a learned potential proposed, and with B3LYP-D4's vibrations. Any CCSD(T) is Psi4 1.11's DLPNO, with MP2's correction to the basis limit and ωB97M-V's solvation. The separate reactants are the cluster alone, and the etchant with its waters, each at 1 mol/L but for water, which is pure.", "Against eight measured equilibria, ωB97M-V's net reactions are 28 kJ/mol (109%) too favourable for the four in which HF replaces a borate's OH, and 6 (47%) off on average for the rest."], "members": [{"member": "Si(SiH₃)(OH)₂–SiH₃", "ωB97M-V": -549.5, "PBE0-D3(BJ)": -520.1, "r²SCAN-D4": -528.8, "LC-ωPBE-D3(BJ)": -538.7, "CCSD(T)": -556.6, "ωB97M-V in C-PCM": -550.0}, {"member": "Si(SiH₃)(OH)F–SiH₃", "ωB97M-V": -550.8, "PBE0-D3(BJ)": -521.7, "r²SCAN-D4": -530.6, "LC-ωPBE-D3(BJ)": -540.0, "CCSD(T)": -558.5, "ωB97M-V in C-PCM": -551.3}, {"member": "Si(SiH₃)F₂–SiH₃", "ωB97M-V": -553.1, "PBE0-D3(BJ)": -524.6, "r²SCAN-D4": -532.9, "LC-ωPBE-D3(BJ)": -543.3, "CCSD(T)": -561.4, "ωB97M-V in C-PCM": -553.8}], "agreement": {"margin": 4.0, "all methods": {"on_each_member's_sign": {"agree": 3, "disagree": 0}, "on_each_pair's_order": {"agree": 0, "disagree": 0, "too_close_to_tell": 3}}, "PBE0-D3(BJ) against ωB97M-V": {"on_each_member's_sign": {"agree": 3, "disagree": 0}, "on_each_pair's_order": {"agree": 0, "disagree": 0, "too_close_to_tell": 3}, "mean_difference": 29.0, "mean_absolute_difference_as_percent_of_the_mean_size": 5.3, "mean_absolute_difference_in_changes_between_members_as_percent_of_their_mean_size": null}, "r²SCAN-D4 against ωB97M-V": {"on_each_member's_sign": {"agree": 3, "disagree": 0}, "on_each_pair's_order": {"agree": 0, "disagree": 0, "too_close_to_tell": 3}, "mean_difference": 20.4, "mean_absolute_difference_as_percent_of_the_mean_size": 3.7, "mean_absolute_difference_in_changes_between_members_as_percent_of_their_mean_size": null}, "LC-ωPBE-D3(BJ) against ωB97M-V": {"on_each_member's_sign": {"agree": 3, "disagree": 0}, "on_each_pair's_order": {"agree": 0, "disagree": 0, "too_close_to_tell": 3}, "mean_difference": 10.5, "mean_absolute_difference_as_percent_of_the_mean_size": 1.9, "mean_absolute_difference_in_changes_between_members_as_percent_of_their_mean_size": null}, "CCSD(T) against ωB97M-V": {"on_each_member's_sign": {"agree": 3, "disagree": 0}, "on_each_pair's_order": {"agree": 0, "disagree": 0, "too_close_to_tell": 3}, "mean_difference": -7.7, "mean_absolute_difference_as_percent_of_the_mean_size": 1.4, "mean_absolute_difference_in_changes_between_members_as_percent_of_their_mean_size": null}, "ωB97M-V in C-PCM against ωB97M-V": {"on_each_member's_sign": {"agree": 3, "disagree": 0}, "on_each_pair's_order": {"agree": 0, "disagree": 0, "too_close_to_tell": 3}, "mean_difference": -0.567, "mean_absolute_difference_as_percent_of_the_mean_size": 0.1, "mean_absolute_difference_in_changes_between_members_as_percent_of_their_mean_size": null}}}]}